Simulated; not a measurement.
{"formula": "Rb2NaAuF6", "space_group": "I4/m", "property": "orbital make-up of the electronic states", "method": {"name": "r²SCAN, with Löwdin's projections of the states", "program": "our DFT code", "known_error": "In our tests on 61 crystals, our DFT code and VASP agreed within 0.05 eV on a centre and 1 point on a share nine times in ten, but another choice of orbitals often changes a share by 10 to 60% of itself, and typically moves a centre by 0.1 eV, or by 0.3 for an early metal's d and 0.7 for a metal's p."}, "notes": ["Our DFT code projects the states on free atoms' orbitals, made orthogonal by Löwdin's method, and our own script averages over energy, so counts and shares are approximate.", "A shell's centre is the mean energy of the middle 80% of its filled states, over all its element's atoms, and its marks are the means around their 10% and 90% points. Its count includes its share of the bonds, so a formally empty shell has one too.", "What a shell has below the lowest energy that is counted, as in the 2s bands of N, O and F, is left out, so its count can be short.", "Energies are from the valence-band top, and states are counted down to −12 eV, or −17 for Rb 4p. A shell may have gaps between its marks, so its centre is a mean and needn't be a level. Weight in a distant band can pull a mark far out, and the centre too.", "The shares of the highest filled and the lowest empty state are means over any states that are degenerate with them. Those within 0.3 eV can differ, since a flatter band nearby can outweigh that state.", "The rest of the states lies in shells that aren't named, such as most elements' outer s, or in no orbital, as between the atoms. Most metals' empty p shells aren't projected on, so their neighbours' counts and shares take in part of that weight.", "These states are calculated without spin–orbit coupling, which would split Au 5d and Rb 4p.", "The remaining notes are on the crystal's structure and ground state.", "In our tests on compounds of Rh, Ir, Pd, Pt or Au with oxygen or a halogen, the gap in r²SCAN was typically 30 to 50% narrower than HSE06's, which may itself be too wide."], "values": {"filled_shells": {"Rb 4p": {"electrons_per_atom": 6.0, "centre_eV": -8.03, "lower_mark_eV": -8.2, "upper_mark_eV": -7.7}, "Au 5d": {"electrons_per_atom": 8.6, "centre_eV": -3.56, "lower_mark_eV": -6.7, "upper_mark_eV": -1.1}, "F 2p": {"electrons_per_atom": 5.7, "centre_eV": -2.66, "lower_mark_eV": -5.7, "upper_mark_eV": -0.5}}, "shares_within_0.3_eV_of_the_valence_band_top_percent": {"F 2p": 74, "Au 5d": 23, "the rest": 3}, "shares_within_0.3_eV_of_the_conduction_band_bottom_percent": {"Au 5d": 51, "F 2p": 45, "the rest": 4}, "shares_of_the_highest_filled_state_percent": {"F 2p": 75, "Au 5d": 22, "the rest": 3}, "shares_of_the_lowest_empty_state_percent": {"Au 5d": 51, "F 2p": 43, "the rest": 6}}, "structure": {"cell": {"a": 5.81, "c": 9.942}, "sites": [["Rb", "4d", 0, 0.5, 0.25], ["Na", "2a", 0, 0, 0], ["Au", "2b", 0, 0, 0.5], ["F", "4e", 0, 0, 0.2237], ["F", "8h", 0.2146, 0.3275, 0]], "relaxed_in": "r²SCAN", "starting_structure": "a calculated one from the Open Quantum Materials Database"}, "ground_state": {"method": "r²SCAN", "program": "our DFT code", "energy_above_hull_meV_per_atom": 16, "magnetic_order": "none"}, "notes_on_the_results": {"notes": ["The highest energy at which Rb 4p holds most of the states is −7.74 eV, and the next band begins 0.50 eV above that."]}, "run_times": {"this_property": ["Our DFT code, r²SCAN single point with density of states (10 atoms, 5×5×5 k-mesh, 11×11×11 k-mesh for the density of states): 12 s on 16 vCPUs (Intel Xeon)."]}}